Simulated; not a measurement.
{"formula": "AuOF", "space_group": "R-3", "property": "large polarons", "method": {"name": "r²SCAN, by Fröhlich's model and Feynman's solution of it, from the band masses, the Born charges and the vibrations at Γ", "program": "dft", "known_error": "In our tests on six simple semiconductors and halides, the electrons' coupling lay within 20% of the value that follows from measurements in five (listed by Devreese, arXiv:cond-mat/0004497) and was half of it in CuCl (whose measured phonon we took from memory), and holes, edges of d or f bands and compounds of Pb, Bi or Po weren't tested."}, "notes": ["Spin–orbit coupling is left out. Where an edge is made of the levels of Au, other than s levels, it can change that carrier's mass severalfold, and the other values change with the mass.", "Masses are in electron masses, at the polar phonons' energy from each band edge, and α is the Fröhlich coupling. The model leaves out short-range forces, which can trap a carrier whatever its α.", "Here k is in the reciprocal vectors of the cell that is given.", "The remaining notes are on the crystal's structure and ground state.", "In our tests on compounds of Rh, Ir, Pd, Pt or Au with oxygen or a halogen, the gap in r²SCAN was typically 30 to 50% narrower than HSE06's, which may itself be too wide."], "caution": "Some of these results are doubtful; see the notes after them.", "values": {"electron_frohlich_coupling": 1.18, "electron_polaron_binding_meV": 51, "electron_polaron_mass_m_e": 2.4, "hole_frohlich_coupling": 1.89, "hole_polaron_binding_meV": 82, "hole_polaron_mass_m_e": 8.5, "mean_longitudinal_polar_phonon_meV": 42}, "structure": {"cell": {"a": 13.35, "c": 6.239}, "sites": [["Au", "18f", 0.0537, 0.4658, 0.1795], ["O", "18f", 0.0054, 0.5837, 0.1201], ["F", "18f", 0.0725, 0.2136, 0.7899]], "relaxed_in": "r²SCAN", "starting_structure": "a guess, made by putting other elements into another crystal's structure, and relaxing or resizing it with learned potentials"}, "ground_state": {"method": "r²SCAN", "program": "dft", "energy_above_hull_meV_per_atom": 0, "magnetic_order": "none"}, "notes_on_the_results": {"notes": ["ε∞ is 4.06 and ε₀ is 4.97, and 1/ε∞ − 1/ε₀, as a mean over directions, is 0.0452. The longitudinal polar modes that screen most lie between 12 and 84 meV. One mean stands for them only roughly.", "Electrons, at a point near k = (0.06, 0.94, 0.04): the conductivity mass is 1.9, and α uses ⟨√m⟩² = 1.8. Summed over the polar modes, α is 1.18, and with a mean phonon of 42 meV the length √(ħ/2mω) is 7.0 Å. The polaron is bound by 50.7 meV, and its mass is 2.4.", "Holes, at a point near k = (0.04, 0, 0.29): the conductivity mass is 5.9, and α uses ⟨√m⟩² = 4.6. Summed over the polar modes, α is 1.89, and with a mean phonon of 42 meV the length √(ħ/2mω) is 4.4 Å. The polaron is bound by 82.3 meV, and its mass is 8.5. So heavy a carrier, with so short a length, may really be a small polaron, which this model doesn't describe.", "Each band within 0.12 eV of an edge is calculated out to 0.4 Å⁻¹ from it, and interpolated smoothly between the calculated directions. The conductivity mass is from the carriers' mean squared speed in those bands, by Boltzmann's weights. Their kT is set to two fifths of the phonons' energy, so that a parabolic band's current would be carried at that energy.", "For the coupling and the range of masses, a band is taken as a parabola in each direction, which understates α and the polaron's mass where it flattens further out. Where it doesn't reach the phonons' energy, the parabola is fitted where it comes nearest to that, and is rough. In the coupling, a split-off band counts by its Boltzmann factor at 300 K, or is left out if it's over 0.04 eV away and flat in some direction. A polaron's mass is the conductivity mass times the factor that Feynman's whole solution gives for the ellipsoid that best fits its band."]}, "run_times": {"this_property": ["r²SCAN DFPT Γ-point phonons, permittivity and Born charges with their ground state (18 atoms, 54 k-points, further k-points of its own for the field's response): 44 s on 16 vCPUs (AMD EPYC).", "r²SCAN single point with band energies, 2 runs (18 atoms, 32 k-points, bands at 393 k-points): 19 to 28 s each on 16 vCPUs.", "r²SCAN single point with band energies, 2 runs (18 atoms, 32 k-points, bands at 1 k-point): 7 to 8 s each on 4 vCPUs (AMD EPYC).", "Together these used 25 vCPU-minutes."]}}